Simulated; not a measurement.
{"formula": "Cs2MoBrCl6", "space_group": "P-1", "property": "band gap", "method": {"name": "HSE06, without phonons or spin–orbit coupling", "program": "dft", "known_error": "In our one test on a magnet of a 4d or 5d metal HSE06's gap was about 2 eV wider than the measured one, and in 44 magnetic insulators of 3d metals it missed by 0.7 eV on average."}, "notes": ["An atomic sphere holds only a third to three quarters of a 4d or 5d ion's spin.", "Coordinates of k are in the reciprocal axes of the conventional cell.", "The remaining notes are on the crystal's structure and ground state.", "A non-collinear magnetic order, of which none was calculated, may be lower.", "r²SCAN+U+rVV10 can choose the wrong magnetic order, or give one to a crystal that really has none."], "caution": "The crystal's structure or ground state is in some doubt; see the notes after the results.", "values": {"band_gap_eV": 1.21, "gap_type": "direct", "valence_top_at": "Γ", "conduction_bottom_at": "Γ", "least_direct_gap_eV": 1.21, "sizes_of_the_largest_moments_within_atomic_spheres_μB": {"Mo": 1.29, "Br": 0.54, "Cl": 0.1}}, "structure": {"cell": {"a": 5.9, "b": 7, "c": 8.686, "alpha": 109.25, "beta": 108.97, "gamma": 92.05}, "sites": [["Cs", "2i", 0.4049, 0.6318, 0.2802], ["Mo", "1a", 0, 0, 0], ["Br", "1g", 0, 0.5, 0.5], ["Cl", "2i", 0.1643, 0.2, 0.8746], ["Cl", "2i", 0.1844, 0.7227, 0.8819], ["Cl", "2i", 0.3583, 0.1243, 0.2645]], "relaxed_in": "r²SCAN+U+rVV10 (U = 2.7 eV on Mo)", "starting_structure": "a calculated one from the Alexandria database"}, "ground_state": {"method": "r²SCAN+U+rVV10", "program": "dft", "energy_above_hull_meV_per_atom": 117, "band_gap_eV": 1.01, "magnetic_order": "ferrimagnetic", "kind_of_order_is_decided_in_this_method": false}, "notes_on_the_results": {"notes": ["Both edges belong to the majority spin.", "The conduction bands are as low at the zone-boundary point k = (0.5, 0, 0), to within 0.01 eV.", "The remaining notes are on the crystal's structure and ground state.", "The crystal's relaxation began in space group P1 with 10 atoms in the primitive cell, and ended within 0.03 Å of the higher symmetry of space group P-1.", "The magnetic order is undecided, since the lowest states are too close to rank with confidence.", "The gap depends on the order: in r²SCAN+U+rVV10 and on the same k-points, another state, with opposed spins and no net moment, has a gap that is 0.08 eV wider.", "The gap in r²SCAN+U+rVV10 may be too narrow, but a U on Mo or W can also open a gap in a crystal that is really a metal."]}, "run_times": {"this_property": ["HSE06 single point with band energies, 2 runs (10 atoms, 36 k-points, bands at 8 k-points, spin-polarised): 90 s to 1.9 min each on 16 vCPUs (Intel Xeon).", "PBEsol+U single point, 2 runs (10 atoms, 12 k-points, spin-polarised): 17 to 22 s each on 4 vCPUs (Intel Xeon).", "PBEsol+U search for the lowest filling of the orbitals (10 atoms, 12 k-points, spin-polarised, light settings): 89 s on 4 vCPUs (Intel Xeon).", "Together these used 63 vCPU-minutes."]}}